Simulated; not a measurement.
{"formula": "ZrO2", "space_group": "P2_1/c", "property": "point defect", "of": {"defect": "interstitial Ru"}, "method": {"name": "r²SCAN supercell at one k-point, searched from several starting structures in PBEsol, relaxed in VASP, given its energies by single points in our DFT code, corrected for its size, and set against HSE06's band edges, with VASP's changes of energy in a larger supercell of 144 atoms", "program": "VASP 6.6.1 for the supercells' structures, with our DFT code for their energies, our DFT code for the band edges and the permittivity, and pydefect 0.10.1 for the correction", "known_error": "Twenty-nine levels of Ti to Cu, nearly all in tetrahedral semiconductors, were 0.2 eV from measured ones on average, but both in gaps of over 3.5 eV were 0.8 too high; formation energies were 0.5 eV off for Schottky and Frenkel pairs, nearly all in halides, and a like calculation of neutral oxygen vacancies was 0.8 eV off; those tests had no larger supercell and no 4d or 5d guest. All those tests but the oxygen vacancies' had VASP's energies for the supercells, and not our DFT code's. The cells weren't relaxed again in our DFT code, which would usually change the energies only slightly. A capture's relaxation and emission peak are more sensitive to that."}, "notes": ["Charges from +4 to −2 were calculated, in a supercell of 72 atoms whose images lie 9.6 Å apart. There, at one mean-value k-point, away from Γ, VASP relaxed 34 defect structures with PBEsol, and then, with r²SCAN, the best at each charge that the defect held. A relaxation stops, often at its first step in the second functional, once it is predicted to gain under 4 meV more in the first or 8 meV in the second, and that gain is counted. One that runs out of steps may have up to 50 meV left. The size correction (after Kumagai and Oba) uses a static permittivity of 17 to 23 by axis.", "Where Ru has a partly filled d or f shell, its levels are less sure, since r²SCAN misplaces such a shell.", "The remaining notes are on the crystal's structure and ground state.", "The gap in r²SCAN is typically 20 to 30% too narrow, by our tests."], "caution": "Some of these results are doubtful; see the notes after them.", "structure": {"cell": {"a": 5.154, "b": 5.225, "c": 5.332, "beta": 99.41}, "sites": [["Zr", "4e", 0.2239, 0.0422, 0.2903], ["O", "4e", 0.0503, 0.7427, 0.5222], ["O", "4e", 0.4313, 0.1674, 0.6551]], "relaxed_in": "r²SCAN", "starting_structure": "a measured one from the Crystallography Open Database"}, "values": {"host_band_gap_eV": 5.21, "stable_charges": [4, 3, 2, 1, 0, -2], "further_charges_may_be_stable": true, "transition_levels": [{"charges": "+4/+3", "above_valence_band_eV": 1.32, "below_conduction_band_eV": 3.88}, {"charges": "+3/+2", "above_valence_band_eV": 1.99, "below_conduction_band_eV": 3.21}, {"charges": "+2/+1", "above_valence_band_eV": 2.73, "below_conduction_band_eV": 2.48}, {"charges": "+1/0", "above_valence_band_eV": 3.62, "below_conduction_band_eV": 1.59}, {"charges": "0/-2", "above_valence_band_eV": 4.47, "below_conduction_band_eV": 0.73}], "formation_energy_with_fermi_level_at_valence_band_top_eV": {"+4": -5.01, "+3": -3.69, "+2": -1.69, "+1": 1.04, "0": 4.66, "-1": 9.29, "-2": 13.6}, "formation_energy_with_fermi_level_in_mid_gap_eV": 3.51, "growth_for_these_energies": {"favours_the_defect": "most", "chemical_potentials_from_elements_at_0_K_eV": {"Ru": 0.0}, "in_equilibrium_with": ["elemental Ru"]}, "unpaired_electrons": {"+4": 2, "+3": 1, "+2": 0, "+1": 1, "0": 0, "-2": 0}, "capture_of_a_carrier": {"charge_before": 1, "captures": "hole", "zero_phonon_line_eV": 2.73, "relaxation_energy_eV": 1.38, "mean_phonon_energy_meV": 42, "huang_rhys_factor": null, "classical_barrier_to_nonradiative_capture_eV": 0.33, "emission_peak_if_radiative_eV": 1.35, "emission_width_at_300_K_eV": 0.69}}, "ground_state": {"method": "r²SCAN", "program": "our DFT code", "energy_above_hull_meV_per_atom": 0, "magnetic_order": "none"}, "notes_on_the_results": {"notes": ["Aligned by the mean electrostatic potential, HSE06's valence-band top lies 0.70 eV below r²SCAN's, and its conduction-band bottom 0.36 eV above r²SCAN's, whose gap is 4.15 eV with the supercell's settings. Unless it is said below, a deep level stays put while those edges move, so its depth changes by that edge's shift.", "The formation energies and levels are from single points in our DFT code with r²SCAN, at the same k-point, on the structures that VASP relaxed: the perfect cell's and the defect's at charges of +4, +3, +2, +1, 0, −1 and −2. The elements' energies are our DFT code's too, as the chemical potentials are. The structures, the spins, the orbitals that decide which states count, the changes in the larger supercell and the relaxation that follows a capture are VASP's. So are r²SCAN's own gap and band edges above, and the energy by which the perfect crystal traps a carrier, which therefore compares only roughly with the energies here.", "With r²SCAN, VASP also relaxed the states that are stable or nearly so in a larger supercell, of 144 atoms whose images lie 12.5 Å apart, and corrected them likewise. That changed their energies by −0.01 eV at +4, −0.05 eV at +3, −0.01 eV at +2, −0.01 eV at +1, −0.01 eV at 0, 0.00 eV at −1 and 0.00 eV at −2. The results include those changes, while the structures, the relaxation that follows a capture and any other state's energy are the first cell's. Counting from the valence-band top, the first cell alone gave (+4/+3) at 1.36 eV; (+3/+2) at 1.96 eV; (+2/+1) at 2.73 eV; (+1/0) at 3.62 eV; (0/−2) at 4.47 eV.", "The level (0/−2) takes more than one electron at once (negative U), and there the charge −1 lies 0.16 eV higher.", "At a charge of +2, it has 6 O at 2.04 to 2.14 Å. At a charge of +1, with one unpaired electron and 83% of the atoms' spin on one Ru, it has 4 O at 2.08 Å. At a charge of +3, with one unpaired electron and 79% of the atoms' spin on one Ru, it has 6 O at 1.99 to 2.19 Å. At a charge of +4, with two unpaired electrons and 73% of the atoms' spin on one Ru, it has 6 O at 1.91 to 2.14 Å. At a charge of 0, it has 4 O at 2.07 to 2.12 Å and 1 Zr at 2.47 Å.", "At a charge of +1 the defect can capture a hole from the valence-band top, which frees 2.73 eV. The atoms then move, by 13.3 amu^½ Å in mass-weighted distance, and give 1.38 eV to phonons, so the emission peaks at 1.35 eV. Of that relaxation, 0.32 eV is the correction for the cell's size, mostly for the ions' polarisation beyond it. The motion and its forces are only those within the cell. By the forces that set off that motion, the phonons' mean energy is 42 meV, and so the Huang–Rhys factor is 33. That makes the band 0.56 eV wide at half its height in the cold, and 0.69 eV at 300 K. The two states' parabolas cross 0.33 eV up, which is the classical barrier to capture without light. Any error in HSE06's gap passes into these energies. Stiff modes rule the phonons' mean energy, and far softer ones the atoms' motion, so that Huang–Rhys factor can't be trusted. This isn't the light of a transition within Ru's own d or f shells, which wasn't calculated. The hole is taken from its band's edge, though by this method it first traps itself in this crystal, by 0.38 eV, which would lower the zero-phonon line by as much. In our tests in GaN, this method's emission peaks were 0.15 to 0.9 eV too low.", "With the Fermi level less than 1.25 eV above the valence-band top its energy is below zero, so it would form until it had pushed the Fermi level back.", "The size correction reaches 2.5 eV in the first supercell, so the energy at a charge of +4 and +3 is less sure. Its structure at a charge of −2 isn't described here, and may differ by bonds that are broken or made. No charge more positive than +4 was calculated, though it may reach one, so a level may be missing, and the formation energy too high. Each charge's spin was chosen at a k-point that splits degenerate levels, and in PBEsol unless another came close there, so a higher one may be the true one. Only its likeliest places were calculated, so a lower one may have been missed. Only the nearest neighbours are listed, so longer bonds may be left out. HSE06 often makes so wide a gap too narrow, by a few tenths of an eV or, in the widest, by over 2 eV, so levels may lie further from one edge or both than is given, and one just inside the true gap may be missed. The edges' error also passes into the formation energies of charged states, and of those with a shallow or localised carrier.", "The functionals r²SCAN, HSE06 and DD-RSH-CAM agree that this defect can turn positive (a donor level) or negative (an acceptor level), and that it is stable at a charge of +4, +3, +2, +1, 0 and −2. A level counts here however deep it is, and needn't dope the crystal. Further charges may be stable in each. Of the levels that can be compared, (+4/+3) differs most: r²SCAN, HSE06 and DD-RSH-CAM put it 25%, 21% and 26% of the way up their gaps, and differ by 5% of the gap. These results aren't independent: each hybrid starts from r²SCAN's structures and spins and tries no other charge, and r²SCAN takes HSE06's band edges. The programs differ too, since r²SCAN's energies are our DFT code's and a hybrid's are VASP's, which can account for part of any disagreement. In r²SCAN, the two programs put this defect's levels up to 0.05 eV apart, or 0.9% of the gap."]}, "run_times": {"this_property": ["Our DFT code, r²SCAN single point, 9 runs: from 8 s (12 atoms, 72 k-points) to 39 s (72 atoms, 1 k-point) on 4 vCPUs, summing to 3.4 min.", "Our DFT code, HSE06 single point with band energies (12 atoms, 40 k-points, bands at 5 k-points): 29 s on 16 vCPUs (AMD EPYC).", "Our DFT code, r²SCAN single point with band energies (12 atoms, 126 k-points, bands at 4 k-points): 7 s on 4 vCPUs (AMD EPYC).", "Our DFT code, r²SCAN DFPT Γ-point phonons, permittivity and Born charges with their ground state (12 atoms, 72 k-points, further k-points of its own for the field's response): 28 s on 16 vCPUs (Intel Xeon).", "pydefect, finite-size charge corrections, 42 runs: 1 to 4 s each on 4 vCPUs (AMD EPYC), summing to 93 s.", "Its runs, timed or not, include those on the perfect crystal, and any on an element, but not those behind its hull of competing phases."]}}